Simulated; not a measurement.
{"formula": "C13H13NO5", "space_group": "Pc", "property": "Bader charges", "method": {"name": "r²SCAN+rVV10, with Bader's analysis of the density", "program": "our DFT code", "known_error": "In our tests on over 100 crystals, our DFT code's and VASP's mean charges of an element differed by 0.01 e in the median, and by about 0.3 e at most, in perchlorates, where our DFT code's match a calculation with all the electrons."}, "notes": ["Sites are numbered by element in the order of the structure's list, and are given only where an element's atoms differ by 0.05 e or more.", "A Bader charge is not an oxidation state: in a salt it's usually smaller, and in an alloy it also counts how the atoms share the space.", "Our own script averages the atoms' charges, and gives any maximum of the density on a bond between two like atoms of a non-metal or metalloid to those atoms.", "The remaining notes are on the crystal's structure and ground state.", "In a crystal of molecules, the gap in r²SCAN+rVV10 was typically 35 to 45% narrower than by G₀W₀ in our tests."], "caution": "The crystal's structure or ground state is in some doubt; see the notes after the results.", "structure": {"cell": {"a": 10.036, "b": 7.665, "c": 7.868, "beta": 104.34}, "sites": [["C", "2a", 0, 0.0514, 0], ["C", "2a", 0.0387, 0.1237, 0.4817], ["C", "2a", 0.0584, 0.3527, 0.0849], ["C", "2a", 0.1022, 0.1801, 0.0671], ["C", "2a", 0.1753, 0.1682, 0.5296], ["C", "2a", 0.2413, 0.1296, 0.1166], ["C", "2a", 0.2763, 0.0413, 0.598], ["C", "2a", 0.5934, 0.2204, 0.0246], ["C", "2a", 0.6183, 0.2994, 0.7221], ["C", "2a", 0.6448, 0.251, 0.2186], ["C", "2a", 0.6796, 0.3184, 0.9214], ["C", "2a", 0.8622, 0.1027, 0.9546], ["C", "2a", 0.9222, 0.3931, 1.0373], ["H", "2a", 0.1336, 0.4508, 0.1426], ["H", "2a", 0.2068, 0.3009, 0.5124], ["H", "2a", 0.3182, 0.2269, 0.1711], ["H", "2a", 0.3833, 0.0805, 0.6361], ["H", "2a", 0.3897, 0.4564, 0.7862], ["H", "2a", 0.3924, 0.4446, 0.4557], ["H", "2a", 0.487, 0.2662, 0.9827], ["H", "2a", 0.5904, 0.0801, 1], ["H", "2a", 0.6125, 0.199, 0.4446], ["H", "2a", 0.6776, 0.4567, 0.9517], ["H", "2a", 0.7802, 0.0109, 0.9051], ["H", "2a", 0.8812, 0.5215, 1.0488], ["H", "2a", 0.9595, 0.2187, 0.4274], ["O", "2a", 0.33, 0.5058, 0.3599], ["O", "2a", 0.5061, 0.3753, 0.6641], ["O", "2a", 0.5695, 0.1744, 0.3122], ["O", "2a", 0.683, 0.2101, 0.635], ["O", "2a", 0.7478, 0.3363, 0.2828], ["N", "2a", 0.8259, 0.2672, 0.9725]], "relaxed_in": "r²SCAN+rVV10", "starting_structure": "a measured one from the Crystallography Open Database"}, "values": {"mean_charges_e": {"C": 0.36, "H": 0.23, "O": -1.26, "N": -1.32}, "charges_of_unlike_sites_e": {"C1": 0.02, "C2": -0.03, "C3": 0.03, "C4": 0.0, "C5": -0.01, "C6": 0.0, "C7": -0.03, "C8": -0.02, "C9": 1.79, "C10": 1.68, "C11": 0.31, "C12": 0.53, "C13": 0.4, "H1": 0.14, "H2": 0.09, "H3": 0.11, "H4": 0.08, "H5": 0.61, "H6": 0.61, "H7": 0.12, "H8": 0.08, "H9": 0.65, "H10": 0.11, "H11": 0.13, "H12": 0.14, "H13": 0.1}, "mean_basin_volumes_Å3": {"C": 9.8, "H": 4.8, "O": 17.4, "N": 10.5}}, "ground_state": {"method": "r²SCAN+rVV10", "program": "our DFT code", "energy_above_hull_meV_per_atom": 173, "magnetic_order": "none"}, "notes_on_the_results": {"notes": ["The basins leave out 2% of the cell, where the density is under 0.001 electrons per bohr³.", "The remaining notes are on the crystal's structure and ground state.", "The crystal's relaxation moved far from the starting structure.", "Its volume ends 6% smaller than in the measured structure from which it began. The calculation leaves out thermal and zero-point expansion."]}, "run_times": {"this_property": ["Our DFT code, r²SCAN+rVV10 single point with Bader charges (64 atoms, 72 k-points): 45 s on 16 vCPUs (AMD EPYC)."]}}